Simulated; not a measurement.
{"formula": "Fe3Ir3Si2", "space_group": "R3m", "property": "Mössbauer parameters", "of": {"nucleus": "193Ir"}, "method": {"name": "r²SCAN", "program": "dft", "known_error": "These runs use the DFT code's usual PAW data, as the ground state did."}, "notes": ["The hyperfine field rests on the calculated magnetic order, leaves out its orbital and dipolar parts, which can be as large, and isn't given as a value. It has hardly been tested at this nucleus, and may be several times off.", "Spin–orbit coupling is left out, which can move the gradients at and beside Ir. In our tests it moved some heavy elements' by next to nothing, and Bi's in Bi₂Se₃ by over half.", "The gradients are those of the magnetic state, whose order, uneven filling of the orbitals or slight distortion can give a site a gradient or an asymmetry that the structure's symmetry forbids.", "The remaining notes are on the crystal's structure and ground state.", "r²SCAN puts the magnetic metals Cr, Fe and Co too low in energy beside many of their compounds, so one that has been made can seem unstable, most of all where that element is among its competing phases.", "r²SCAN can give a metal moments that are too large, or that the real one lacks, and can choose the wrong order."], "caution": "Some of these results are doubtful; see the notes after them.", "structure": {"cell": {"a": 4.161, "c": 20.465}, "sites": [["Fe", "3a", 0, 0, 0], ["Fe", "3a", 0, 0, 0.1196], ["Fe", "3a", 0, 0, 0.4913], ["Ir", "3a", 0, 0, 0.3681], ["Ir", "3a", 0, 0, 0.6188], ["Ir", "3a", 0, 0, 0.8714], ["Si", "3a", 0, 0, 0.2418], ["Si", "3a", 0, 0, 0.748]], "relaxed_in": "r²SCAN", "starting_structure": "a guess, made by putting other elements into another crystal's structure, and relaxing or resizing it with learned potentials"}, "values": {"sites": {"Ir1": {"isomer_shift_mm_per_s": -0.04, "quadrupole_splitting_mm_per_s": -0.29, "Vzz_1e21_V_per_m2": -1.89, "asymmetry": 0, "Vzz_axis": "along c (along its bonds to Fe and Si)", "contact_hyperfine_field_T": null}, "Ir2": {"isomer_shift_mm_per_s": -0.72, "quadrupole_splitting_mm_per_s": -0.06, "Vzz_1e21_V_per_m2": -0.36, "asymmetry": 0, "Vzz_axis": "along c (along its bonds to Fe and Si)", "contact_hyperfine_field_T": null}, "Ir3": {"isomer_shift_mm_per_s": -0.21, "quadrupole_splitting_mm_per_s": -0.01, "Vzz_1e21_V_per_m2": -0.055, "asymmetry": 0, "Vzz_axis": "along c (along its bonds to Fe and Si)", "contact_hyperfine_field_T": null}}, "mean_isomer_shift_mm_per_s": -0.32}, "ground_state": {"method": "r²SCAN", "program": "dft", "energy_above_hull_meV_per_atom": 79, "magnetic_order": "ferromagnetic"}, "notes_on_the_results": {"notes": ["The parameters are for atoms at rest. Velocities are for the γ ray of 73 keV. The splitting has the sign of eQVzz, for the ground level's tabulated quadrupole moment Q of +751 mb (Stone, IAEA, INDC(NDS)-0833, 2021). A site's number counts its element's sites in the structure's order.", "At Ir1 the calculation gives a contact hyperfine field of −33.5 T, counted as positive along the crystal's net spin moment.", "At Ir2, a coarser mesh of k-points changes the quadrupole splitting by 0.01 mm/s.", "At Ir2 the calculation gives a contact hyperfine field of −46.6 T, counted as positive along the crystal's net spin moment.", "At Ir3 the calculation gives a contact hyperfine field of −13.0 T, counted as positive along the crystal's net spin moment.", "By Löwdin's projections in the DFT code, Ir1's d orbitals hold 8.15 electrons, and dxy + dx²−y² − (dxz + dyz)/2 − dz² is 0.00, with z along the axis of Vzz; Ir2's d orbitals hold 8.17 electrons, and dxy + dx²−y² − (dxz + dyz)/2 − dz² is −0.02, with z along the axis of Vzz; Ir3's d orbitals hold 8.17 electrons, and dxy + dx²−y² − (dxz + dyz)/2 − dz² is −0.02, with z along the axis of Vzz. These counts move charge from anions to cations, so they compare only between sites with like neighbours, and to about 0.03 electron. A positive imbalance makes Vzz more positive, but uneven p orbitals, which aren't counted, often outweigh it.", "The isomer shift is against Ir metal, from the density at the nucleus by a straight line that is fitted to the measured shifts of 7 sites. So few sites make the known error itself unsure, and five of them are complex ions, which we calculated in salts of our own choice."]}, "run_times": {"this_property": ["r²SCAN single point with electric field gradients (8 atoms, 4,000 k-points, spin-polarised): 90 s on 16 vCPUs (Intel Xeon).", "r²SCAN single point with electric field gradients on a coarser k-mesh as a check (8 atoms, 2,048 k-points, spin-polarised): 2.0 min on 4 vCPUs (Intel Xeon).", "r²SCAN single point (8 atoms, 864 k-points, spin-polarised): 2.5 min on 4 vCPUs (Intel Xeon).", "Together these used 42 vCPU-minutes."]}}